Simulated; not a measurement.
{"material": "amorphous SiO₂/largely crystalline HfO₂ with an oxide layer of 50% Ge and 50% Zr", "family": "dipole layers between amorphous silica and largely crystalline hafnia", "design": {"dopant": "Ge", "codopant": "Zr", "share": 50}, "added_cations_1e14_per_cm2": {"Ge": 3.63, "Zr": 3.63}, "method": "Learned potentials made this structure. NEP89 quenched the two films, and PET-MAD relaxed them, and then, with every mass set to 25 u, melted the middle of the stack at 5000 K, held it at 3200 K for 4.5 ps, cooled it to 1400 K in 9 ps and then to 100 K, and relaxed it. r²SCAN at 500 eV (PAW, Γ point, dipole correction) then relaxed it for up to 12 steps, towards 0.12 eV/Å. Atoms tagged 0 stayed where the potentials put them, and those tagged 2 moved as one body. The undoped stacks' and crystalline oxides' values were calculated beforehand in the DFT code, with the same PAW files. A threshold shift is the vacuum step of a blank, which is the same stack with a layer of HfO₂, less this stack's.", "check_against_measurements": "This method missed its check: for six elements, differences between mean shifts were 0.32 V off, where 0.25 was allowed and predicting no change gives 0.44. That supports a large change's direction, and not its size. The other quantities are unchecked. No measured shift was compared for Ge. No measured shift was compared for Zr.", "limits": "There is no silicon channel, gate metal or fixed charge, and the layer was put at the interface by hand. The potentials have no explicit long-range electrostatics. PET-MAD's energies favour large dipoles more than r²SCAN's do, so it probably exaggerates differences between layers. The slab's free faces can set its gap. The melt's height is fixed by an assumed volume for each oxide, which the added thickness mostly repeats.", "note": "This is one small glass. Its step scatters from glass to glass by 0.6 to 1.2 V, depending on the layer, so only the mean of many is a prediction. A state's shares are as the DFT code divides it among the atoms, and another division would give other shares.", "zero_of_the_shifts": "The blank only adds HfO₂ to HfO₂, which should shift nothing, yet its vacuum step lies 0.26 ± 0.05 V from that of the stack with no layer, for an unknown cause. So the zero of these shifts is unsure by about that much, and those from the blank were mostly more negative than the measured ones. This layer's mean shift is negative from the blank and positive from the stack with no layer, so the calculation doesn't show which way it moves a threshold.", "threshold_shift_of_all_cells_V": {"mean": -0.046, "standard_error": 0.062, "cells": 127, "mean_from_the_stack_with_no_layer": 0.218}, "r2SCAN": {"vacuum_step_hafnia_less_silica_eV": -1.15, "slab_gap_eV": 3.609, "highest_filled_state_shares": {"Si": 0.0, "O": 0.95, "Hf": 0.05, "Ge": 0.0, "Zr": 0.0}, "lowest_empty_state_shares": {"Si": 0.01, "O": 0.43, "Hf": 0.15, "Ge": 0.12, "Zr": 0.28}, "threshold_shift_V": -0.762, "largest_force_left_eV_per_angstrom": 0.12, "dopants": {"Ge": {"effective_coordination_number": 4.14, "oxygen_bond_angstrom": 1.763, "share_of_its_oxygens_on_Si": 0.41, "share_of_its_oxygens_on_Hf": 0.53}, "Zr": {"effective_coordination_number": 4.74, "oxygen_bond_angstrom": 2.031, "share_of_its_oxygens_on_Si": 0.29, "share_of_its_oxygens_on_Hf": 0.62}}, "Si_O_Si_bridges": 38, "oxygens_on_one_Si": 21, "O_O_bonds": 0}, "structure_from_the_learned_potentials": {"cell_angstrom": [10.5, 10.5, 29.0], "elements": "Si Si O O O O Si Si O Si Si Si O O Si O O O O O Si Si Si O Si Si O O Si Si O Si O O O O O Si Si O O O O O O O O O O O Si O Si O O O Si O O O Si O O O O O O O O Si Si O O O O O O O O Hf Hf O Hf Hf O O Hf O O Hf Hf O O O Hf O O O O O O O Hf O O Hf Hf Hf Hf O O Hf Hf O O O Hf Hf O O O O O O Hf O O Hf Hf O O O O Hf O O Hf O O O Hf O Hf O O O Ge O O O Zr O O Ge O Ge Zr O Zr O O O Zr Ge O O O O", "tags": "010100010111011111010101011000001110111100011011101101011010000110011010122222112222222112211212121211111112222112212221112122121212211111221111111111111111111111111111", "positions_angstrom": [[0.085, 1.847, 6.174], [0.175, 9.151, 9.667], [5.733, 1.923, 8.837], [1.669, 4.701, 10.496], [9.48, 2.924, 5.543], [9.494, 8.159, 6.114], [8.336, 3.964, 6.17], [0.605, 1.506, 16.278], [6.788, 7.422, 5.884], [2.401, 3.314, 10.787], [6.963, 1.756, 9.893], [1.77, 0.638, 11.328], [6.843, 3.628, 5.595], [0.738, 0.534, 12.646], [3.7, 1.911, 12.982], [5.146, 2.545, 13.419], [3.192, 7.366, 11.551], [3.672, 0.758, 18.432], [8.656, 5.58, 6.066], [0.989, 5.893, 15.782], [0.212, 9.227, 6.465], [5.704, 2.581, 14.984], [4.4, 2.756, 8.442], [7.127, 5.648, 9.856], [8.275, 7.118, 6.546], [6.879, 7.201, 9.36], [1.468, 9.862, 10.406], [4.267, 8.167, 5.103], [3.259, 9.254, 5.853], [3.869, 7.798, 8.221], [1.657, 8.867, 5.742], [5.261, 3.991, 5.856], [2.877, 3.194, 12.361], [4.818, 6.254, 13.596], [10.293, 7.788, 14.227], [4.216, 2.88, 5.231], [3.34, 0.776, 11.793], [7.964, 9.631, 10.97], [9.707, 4.7, 13.029], [3.675, 3.26, 9.781], [1.594, 2.156, 5.625], [10.28, 0.24, 5.978], [2.362, 7.375, 8.649], [5.276, 7.707, 9.212], [4.626, 2.642, 16.206], [8.092, 7.309, 8.166], [8.357, 1.537, 9.1], [1.439, 2.018, 10.525], [7.097, 3.156, 10.742], [3.715, 9.208, 7.424], [8.056, 4.477, 10.541], [9.328, 9.899, 10.124], [5.203, 6.975, 5.782], [8.618, 5.143, 11.918], [8.313, 3.641, 7.75], [1.051, 2.356, 14.961], [0.918, 6.626, 14.362], [0.012, 2.103, 7.776], [0.112, 7.643, 10.271], [4.516, 6.73, 7.222], [3.172, 1.799, 5.902], [5.078, 5.465, 5.156], [3.427, 1.845, 7.513], [10.243, 7.218, 19.315], [9.441, 3.856, 9.851], [3.462, 0.288, 5.346], [4.916, 3.97, 7.469], [7.348, 8.226, 10.51], [6.919, 0.387, 10.791], [9.313, 2.744, 8.644], [5.239, 5.903, 15.101], [0.502, 9.185, 8.084], [5.796, 2.431, 19.845], [4.328, 4.224, 22.084], [1.851, 2.469, 23.842], [4.66, 5.974, 23.896], [9.91, 2.466, 23.897], [1.851, 5.971, 23.843], [6.698, 6.68, 15.604], [7.832, 4.658, 16.014], [3.217, 9.471, 22.369], [7.1, 9.472, 23.841], [5.805, 7.72, 23.471], [0.554, 4.216, 23.472], [4.328, 0.722, 22.085], [1.8, 7.721, 21.883], [0.553, 7.717, 23.47], [6.355, 1.203, 17.733], [10.439, 8.22, 16.927], [0.556, 0.717, 23.472], [8.468, 9.47, 22.369], [7.314, 2.704, 15.468], [2.927, 5.728, 20.119], [9.58, 0.718, 22.084], [7.774, 0.968, 16.373], [7.05, 7.717, 21.884], [5.447, 4.647, 18.479], [1.851, 9.469, 23.842], [3.049, 9.583, 20.226], [7.102, 5.972, 23.843], [9.03, 4.698, 14.486], [5.772, 9.678, 19.613], [6.988, 4.131, 19.673], [2.3, 7.449, 14.161], [10.178, 3.201, 12.591], [0.118, 6.201, 17.571], [1.805, 4.06, 19.817], [3.216, 5.973, 22.369], [5.803, 0.72, 23.471], [4.659, 9.47, 23.896], [7.098, 2.469, 23.841], [4.064, 9.201, 18.539], [4.374, 10.194, 15.152], [9.911, 5.968, 23.894], [1.8, 4.22, 21.886], [3.026, 9.702, 16.583], [8.467, 2.467, 22.37], [8.467, 5.968, 22.369], [4.657, 2.473, 23.897], [0.179, 4.43, 18.625], [1.213, 1.829, 17.732], [8.717, 0.553, 18.344], [9.578, 4.216, 22.085], [8.331, 2.496, 20.192], [3.217, 2.472, 22.369], [7.05, 0.719, 21.885], [3.116, 2.535, 20.195], [5.802, 4.221, 23.473], [9.726, 2.57, 18.612], [7.047, 4.222, 21.886], [7.659, 6.001, 20.129], [1.8, 0.722, 21.884], [9.578, 7.719, 22.082], [6.764, 7.813, 19.863], [5.034, 7.355, 18.988], [8.041, 3.73, 17.948], [7.023, 0.778, 19.647], [5.424, 9.005, 16.678], [4.329, 7.722, 22.082], [9.91, 9.468, 23.896], [2.02, 0.828, 19.707], [9.573, 2.079, 16.572], [3.786, 5.93, 18.215], [8.24, 9.375, 20.278], [5.941, 4.45, 15.04], [8.37, 9.436, 12.528], [3.725, 7.544, 13.169], [0.558, 5.643, 13.08], [0.93, 9.895, 18.625], [8.847, 6.031, 16.966], [9.416, 9.499, 14.135], [3.267, 1.07, 14.287], [2.931, 4.081, 18.088], [0.05, 1.876, 13.603], [0.575, 10.4, 15.885], [6.948, 8.209, 16.482], [9.63, 8.934, 18.814], [7.726, 8.158, 18.044], [1.781, 6.645, 10.408], [4.179, 6.136, 16.238], [6.02, 0.815, 15.082], [7.997, 9.408, 15.657], [4.491, 2.611, 18.2], [1.453, 9.107, 17.037], [2.496, 7.696, 17.926], [9.172, 1.02, 14.273], [4.569, 8.968, 13.662], [0.552, 2.28, 20.1]]}, "structure_after_r2SCAN": {"cell_angstrom": [10.5, 10.5, 29.0], "elements": "Si Si O O O O Si Si O Si Si Si O O Si O O O O O Si Si Si O Si Si O O Si Si O Si O O O O O Si Si O O O O O O O O O O O Si O Si O O O Si O O O Si O O O O O O O O Si Si O O O O O O O O Hf Hf O Hf Hf O O Hf O O Hf Hf O O O Hf O O O O O O O Hf O O Hf Hf Hf Hf O O Hf Hf O O O Hf Hf O O O O O O Hf O O Hf Hf O O O O Hf O O Hf O O O Hf O Hf O O O Ge O O O Zr O O Ge O Ge Zr O Zr O O O Zr Ge O O O O", "tags": "010100010111011111010101011000001110111100011011101101011010000110011010122222112222222112211212121211111112222112212221112122121212211111221111111111111111111111111111", "positions_angstrom": [[0.085, 1.847, 6.174], [0.157, 9.163, 9.662], [5.733, 1.923, 8.837], [1.61, 4.693, 10.418], [9.48, 2.924, 5.543], [9.494, 8.159, 6.114], [8.336, 3.964, 6.17], [0.494, 1.558, 16.25], [6.788, 7.422, 5.884], [2.35, 3.319, 10.736], [6.961, 1.755, 9.89], [1.732, 0.663, 11.304], [6.843, 3.628, 5.595], [0.709, 0.585, 12.618], [3.619, 1.965, 12.958], [5.055, 2.612, 13.395], [3.143, 7.363, 11.526], [3.558, 0.798, 18.417], [8.656, 5.58, 6.066], [0.887, 5.922, 15.78], [0.212, 9.227, 6.465], [5.604, 2.639, 14.964], [4.4, 2.756, 8.442], [7.095, 5.644, 9.825], [8.275, 7.118, 6.546], [6.874, 7.204, 9.351], [1.448, 9.864, 10.41], [4.267, 8.167, 5.103], [3.259, 9.254, 5.853], [3.869, 7.798, 8.221], [1.657, 8.867, 5.742], [5.261, 3.991, 5.856], [2.777, 3.228, 12.325], [4.762, 6.335, 13.592], [10.215, 7.797, 14.208], [4.216, 2.88, 5.231], [3.298, 0.822, 11.773], [7.95, 9.633, 10.966], [9.641, 4.719, 13.012], [3.66, 3.261, 9.772], [1.594, 2.156, 5.625], [10.28, 0.24, 5.978], [2.362, 7.375, 8.649], [5.275, 7.718, 9.201], [4.535, 2.707, 16.195], [8.092, 7.309, 8.166], [8.358, 1.539, 9.096], [1.398, 2.019, 10.463], [7.087, 3.156, 10.737], [3.715, 9.208, 7.424], [8.029, 4.487, 10.521], [9.316, 9.917, 10.124], [5.203, 6.975, 5.782], [8.572, 5.18, 11.89], [8.313, 3.641, 7.75], [0.943, 2.395, 14.928], [0.844, 6.64, 14.353], [0.012, 2.103, 7.776], [0.08, 7.655, 10.257], [4.516, 6.73, 7.222], [3.172, 1.799, 5.902], [5.078, 5.465, 5.156], [3.427, 1.845, 7.513], [10.098, 7.286, 19.282], [9.422, 3.862, 9.846], [3.462, 0.288, 5.346], [4.916, 3.97, 7.469], [7.347, 8.226, 10.499], [6.909, 0.389, 10.785], [9.313, 2.744, 8.644], [5.157, 5.959, 15.097], [0.502, 9.185, 8.084], [5.696, 2.465, 19.822], [4.203, 4.254, 22.071], [1.727, 2.498, 23.829], [4.536, 6.003, 23.883], [9.786, 2.496, 23.884], [1.727, 6.001, 23.83], [6.617, 6.722, 15.598], [7.741, 4.701, 15.989], [3.093, 9.5, 22.356], [6.976, 9.502, 23.828], [5.681, 7.749, 23.458], [0.429, 4.246, 23.458], [4.203, 0.751, 22.072], [1.676, 7.751, 21.87], [0.428, 7.747, 23.457], [6.244, 1.244, 17.719], [10.316, 8.269, 16.884], [0.432, 0.746, 23.459], [8.344, 9.499, 22.356], [7.217, 2.75, 15.43], [2.803, 5.764, 20.098], [9.456, 0.748, 22.071], [7.648, 1.022, 16.346], [6.926, 7.747, 21.87], [5.336, 4.691, 18.486], [1.727, 9.499, 23.829], [2.931, 9.613, 20.203], [6.977, 6.002, 23.83], [8.945, 4.719, 14.459], [5.665, 9.716, 19.591], [6.884, 4.168, 19.656], [2.222, 7.468, 14.142], [10.103, 3.223, 12.557], [0.016, 6.25, 17.57], [1.7, 4.088, 19.801], [3.092, 6.003, 22.356], [5.678, 0.749, 23.458], [4.535, 9.5, 23.883], [6.974, 2.499, 23.828], [3.956, 9.246, 18.528], [4.257, 10.245, 15.132], [9.786, 5.997, 23.881], [1.676, 4.25, 21.873], [2.911, 9.75, 16.557], [8.342, 2.497, 22.357], [8.343, 5.998, 22.356], [4.533, 2.503, 23.884], [0.078, 4.475, 18.606], [1.105, 1.873, 17.703], [8.605, 0.598, 18.309], [9.453, 4.245, 22.072], [8.231, 2.532, 20.171], [3.093, 2.502, 22.356], [6.926, 0.749, 21.872], [3.01, 2.566, 20.184], [5.678, 4.251, 23.459], [9.621, 2.615, 18.583], [6.923, 4.251, 21.873], [7.544, 6.033, 20.116], [1.676, 0.752, 21.871], [9.454, 7.748, 22.069], [6.656, 7.847, 19.85], [4.93, 7.398, 18.961], [7.93, 3.765, 17.926], [6.918, 0.812, 19.627], [5.324, 9.064, 16.643], [4.204, 7.752, 22.069], [9.786, 9.497, 23.883], [1.916, 0.865, 19.694], [9.463, 2.137, 16.533], [3.68, 5.973, 18.205], [8.132, 9.413, 20.254], [5.843, 4.5, 15.031], [8.343, 9.431, 12.522], [3.639, 7.59, 13.151], [0.496, 5.652, 13.074], [0.829, 9.945, 18.593], [8.754, 6.062, 16.95], [9.332, 9.511, 14.167], [3.174, 1.138, 14.268], [2.826, 4.122, 18.077], [-0.038, 1.894, 13.568], [0.462, 10.448, 15.864], [6.843, 8.256, 16.468], [9.507, 9.003, 18.773], [7.608, 8.195, 18.028], [1.735, 6.638, 10.383], [4.099, 6.202, 16.233], [5.906, 0.871, 15.062], [7.876, 9.455, 15.644], [4.39, 2.65, 18.189], [1.341, 9.147, 17.016], [2.364, 7.726, 17.89], [9.079, 1.038, 14.214], [4.434, 9.046, 13.627], [0.444, 2.309, 20.071]]}, "run_times": ["melt and quench of 2 cells with the learned potential PET-MAD, 64 runs (168 atoms): 2,109 to 6,136 s each on 4 vCPUs (AMD EPYC, Intel Xeon).", "r²SCAN relaxation, 128 runs (168 atoms): 109 to 1,569 s each on 16 vCPUs (AMD EPYC, Intel Xeon).", "HSE06 single point, 4 runs (168 atoms): 424 to 1,477 s each on 16 vCPUs (AMD EPYC, Intel Xeon)."]}